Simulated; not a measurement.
{"formula": "RaGe6N8", "space_group": "Imm2", "property": "spin–orbit splittings at the band edges", "method": {"name": "r²SCAN with spin–orbit coupling", "program": "dft", "known_error": "In our tests on 11 semiconductors with no atom heavier than tellurium, r²SCAN's split-off energies were typically 5% under the measured ones (in Carrier and Wei, arXiv:cond-mat/0403409), while its gaps are usually too narrow, and its spin splittings have had only one test against measurement (Sakano et al., arXiv:1205.3005)."}, "notes": ["The bands, and so the gap, were made self-consistent with spin–orbit coupling, with no atom moved.", "Coordinates of k are in the reciprocal axes of the conventional cell.", "The remaining notes are on the crystal's structure and ground state.", "Nearly all the compounds of Ra from which the hull is built are copies of like elements' compounds, so a missing competing phase is likelier than usual.", "The gap in r²SCAN is typically 20 to 30% too narrow, by our tests."], "structure": {"cell": {"a": 8.365, "b": 9.813, "c": 5.121}, "sites": [["Ra", "2a", 0, 0, 0], ["Ge", "4d", 0, 0.3742, 0.4685], ["Ge", "8e", 0.2026, 0.3404, 0.9761], ["N", "4c", 0.2048, 0, 0.5495], ["N", "4d", 0, 0.3122, 0.127], ["N", "8e", 0.1833, 0.3037, 0.621]], "relaxed_in": "r²SCAN", "starting_structure": "a guess, made by putting other elements into another crystal's structure, with its cell estimated from like compounds, by learned potentials and a fit to DFT's volumes"}, "values": {"r²SCAN_gap_without_the_coupling_eV": 3.37, "r²SCAN_gap_with_the_coupling_eV": 3.37, "valence_top_at": "near k = (0.51, 0.47, 0)", "conduction_bottom_at": "near k = (0, 0.5, 0)", "valence_spin_splitting_meV": 3, "valence_spin_splitting_coefficient_α_eV_Å": 0.06, "conduction_spin_splitting_meV": 9}, "ground_state": {"method": "r²SCAN", "program": "dft", "energy_above_hull_meV_per_atom": 0, "magnetic_order": "none"}, "notes_on_the_results": {"notes": ["Without the coupling, neither edge is a threefold level that lies clear of the other bands, so no split-off energy is given.", "Spins at the valence edge: the band's two branches lie 2.6 meV apart. The edge lies 0.021 Å⁻¹ from the zone-boundary point k = (0.5, 0.5, 0), where time reversal makes them meet, and under 1 meV higher than the band there. Near that point they part by 2αk, with a linear coefficient α of 0.06 eV Å roughly along [2 −3 0], under 0.05 along [0 0 1], and next to nothing at right angles to both. The spins mix Rashba's pattern with a radial one. Their component along any one axis makes up at most 82% of their squared length, with each direction of k weighted by its splitting squared. The points that are equivalent to it, or nearly, have other axes, and over them all the share is 42%. Rashba's pattern makes up 37% of the spins' squared length, with the same weights.", "Spins at the conduction edge: the band's two branches lie 8.8 meV apart. The edge is a valley away from the k-points at which time reversal makes them meet, so it has no linear coefficient. Of such points the band comes nearest to the edge at the zone-boundary point k = (0, 1, 0), 212 meV higher, near which its branches part by 2αk, with α of 0.82 eV Å along [0 1 0] and next to nothing across it."]}, "run_times": {"this_property": ["r²SCAN+SOC single point with band energies (15 atoms, 45 k-points, with a search for the band edges over many further k-points): 2.3 min on 16 vCPUs (AMD EPYC)."]}}